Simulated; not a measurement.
{"formula": "SrSn4Te5", "space_group": "Immm", "property": "orbital make-up of the electronic states", "method": {"name": "r²SCAN+rVV10, with Löwdin's projections of the states", "program": "our DFT code", "known_error": "In our tests on 61 crystals, our DFT code and VASP agreed within 0.05 eV on a centre and 1 point on a share nine times in ten, but another choice of orbitals often changes a share by 10 to 60% of itself, and typically moves a centre by 0.1 eV, or by 0.3 for an early metal's d and 0.7 for a metal's p."}, "notes": ["Our DFT code projects the states on free atoms' orbitals, made orthogonal by Löwdin's method, and our own script averages over energy, so counts and shares are approximate.", "A shell's centre is the mean energy of the middle 80% of its filled states, over all its element's atoms, and its marks are the means around their 10% and 90% points. Its count includes its share of the bonds, so a formally empty shell has one too.", "Energies are from the valence-band top, and states are counted down to −17 eV. A shell may have gaps between its marks, so its centre is a mean and needn't be a level. Weight in a distant band can pull a mark far out, and the centre too.", "The shares of the highest filled and the lowest empty state are means over any states that are degenerate with them. Those within 0.3 eV can differ, since a flatter band nearby can outweigh that state.", "The rest of the states lies in shells that aren't named, such as most elements' outer s, or in no orbital, as between the atoms. Most metals' empty p shells aren't projected on, so their neighbours' counts and shares take in part of that weight.", "The empty d shell of Sr is projected on for the shares, and not for the counts.", "The d shell of Sr is wide enough to take in part of the neighbours' states, so its weight in the filled states can be too high.", "These states are calculated without spin–orbit coupling, which would split Sn 5p and Te 5p, and could mix or swap the make-up of the band edges.", "The remaining notes are on the crystal's structure and ground state.", "The ground state's two gaps alone don't show whether spin–orbit coupling has inverted the bands.", "Without spin–orbit coupling, a narrow gap in r²SCAN+rVV10 of a compound of Sb, Te, Hg or Tl can be too wide as well as too narrow.", "With spin–orbit coupling a gap in r²SCAN+rVV10 is usually too narrow, unless the bands are inverted, so it needn't be nearer the real one than the gap without."], "values": {"filled_shells": {"Sn 5s": {"electrons_per_atom": 1.9, "centre_eV": -6.36, "lower_mark_eV": -9.2, "upper_mark_eV": -1.1}, "Sn 5p": {"electrons_per_atom": 1.9, "centre_eV": null, "lower_mark_eV": null, "upper_mark_eV": -1.6}, "Te 5s": {"electrons_per_atom": 1.8, "centre_eV": -11.44, "lower_mark_eV": -12.1, "upper_mark_eV": -8.5}, "Te 5p": {"electrons_per_atom": 4.5, "centre_eV": -2.79, "lower_mark_eV": -5.8, "upper_mark_eV": -1.1}}, "shares_within_0.3_eV_of_the_valence_band_top_percent": {"Te 5p": 48, "Sn 5s": 30, "Sn 5p": 11, "Sr 4d": 6, "Te 5s": 1, "the rest": 3}, "shares_within_0.3_eV_of_the_conduction_band_bottom_percent": {"Sn 5p": 80, "Te 5s": 10, "Te 5p": 4, "Sn 5s": 1, "Sr 4d": 1, "the rest": 4}, "shares_of_the_highest_filled_state_percent": {"Te 5p": 50, "Sn 5s": 35, "Sr 4d": 7, "Sn 5p": 4, "Te 5s": 1, "the rest": 2}, "shares_of_the_lowest_empty_state_percent": {"Sn 5p": 82, "Te 5s": 13, "the rest": 4}}, "structure": {"cell": {"a": 4.526, "b": 6.401, "c": 22.737}, "sites": [["Sr", "2a", 0, 0, 0], ["Sn", "4i", 0, 0, 0.2024], ["Sn", "4i", 0, 0, 0.3989], ["Te", "2d", 0.5, 0, 0.5], ["Te", "4j", 0.5, 0, 0.1054], ["Te", "4j", 0.5, 0, 0.3013]], "relaxed_in": "r²SCAN+rVV10", "starting_structure": "a calculated one from the Alexandria database"}, "ground_state": {"method": "r²SCAN+rVV10", "program": "our DFT code", "energy_above_hull_meV_per_atom": 28, "magnetic_order": "none"}, "notes_on_the_results": {"notes": ["Part of Sn 5p lies far down, among the s bands, which pull its lower mark down to −10.6 eV, and can pull its centre too, which comes out at −3.94 eV, so neither is given as a value."]}, "run_times": {"this_property": ["Our DFT code, r²SCAN+rVV10 single point with density of states, 2 runs (10 atoms, 7×7×7 k-mesh, 13×13×13 k-mesh for the density of states): 56 to 62 s each on 16 vCPUs (AMD EPYC).", "Of these, the runs added for the analysis of the shells (methods run: r²SCAN+rVV10) used 15 vCPU-minutes.", "Of these, the runs added for the analysis of the band edges (methods run: r²SCAN+rVV10) used 17 vCPU-minutes.", "A calculation may also rest on runs that weren't added for it."]}}